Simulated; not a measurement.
{"material": "amorphous Al₈₇Hf₁₃ oxide", "family": "amorphous high-κ oxides", "design": {"base": "Al", "second": "Hf", "second_percent": 13, "third": null, "third_percent": 0, "fourth": null, "fourth_percent": 0, "nitrogen": 0}, "nominal_atomic_percent": {"Al": 33.92, "Hf": 5.07, "O": 61.01}, "method": "One cell of this glass, which learned potentials quenched from the melt and DFT then relaxed. One cell's values scatter about the glass's. Springs kept the hot anions from pairing. So fast a quench leaves more disorder than a real glass has, and the composition may really crystallise or unmix. VASP then calculated the cells in r²SCAN+rVV10 at one k-point, without spin. A cell counts as relaxed if no force is over 0.15 eV/Å. A learned potential proposes how the ions follow a strain or a field, and directions in which it slides are pinned. That can leave one cell's modulus a fifth too high. The moduli are Voigt's averages, an upper bound. Neighbours are counted within 1.32 times the cation's usual distance to its three nearest anions, and their means are over the cations. The mean bond length averages each kind of bond's median. The formation energy is from the elements' crystals and molecules, whose runs had their own cutoff and k-meshes, with no correction. The electrons' responses are plain r²SCAN's. The spectrum is of independent electrons on a finer mesh, with the empty bands raised by HSE06's shift. Tauc's line is fitted where α is 30,000 to 200,000 per cm, and no gap is given where it ends well below the cells' lowest transitions. The index is at 633 nm, from ε∞ in a finite field, with that spectrum's dispersion.", "check_against_measurements": {"summary": "Against measurements on dense films and bulk glasses of oxides and oxynitrides, this method's mean error, and its root-mean-square error in a change, were: density 1% low and 5% (45 cases); Young's modulus 18% low and 21% (29 cases); index 1% high and 3% (34 cases); dielectric constant κ 3% low and 37% (76 cases); Tauc gap 13% low and 23% (31 cases, and 1 with no value). Over amorphous materials of all sorts, they were 1% high and 2% for 50 bond lengths, and 1% high and 13% for 53 coordination numbers. No formation energy or thermal conductivity was compared.", "properties": {"density": {"bar": "met", "least_change_taken_as_resolved": "12%"}, "Young's modulus": {"bar": "missed, with an error in a change of 21% (23% among films), against a bar of 11% and 64% for predicting no change", "least_change_taken_as_resolved": "26%"}, "refractive index": {"bar": "missed, with an error in a change of 4.1% among films, against a bar of 3.5% and 19% for predicting no change", "least_change_taken_as_resolved": "7%"}, "dielectric constant κ": {"bar": "missed, with an error in a change of 37% (45% among films), against a bar of 15% and 90% for predicting no change", "least_change_taken_as_resolved": "57%"}, "Tauc gap": {"bar": "missed, with an error in a change of 23%, against a bar of 9% and 39% for predicting no change", "least_change_taken_as_resolved": "26%"}, "mean bond length": {"bar": "missed, with an error in a change of 2.7% among films, against a bar of 2% and 22% for predicting no change", "least_change_taken_as_resolved": "4%"}, "mean coordination number": {"bar": "missed, with an error in a change of 13% (15% among films), against a bar of 10% and 69% for predicting no change", "least_change_taken_as_resolved": "17%"}}}, "atoms_in_the_cell": {"Al": 34, "Hf": 5, "O": 61}, "density_g_per_cm3": 4.104, "youngs_modulus_gpa": 153.532, "mean_coordination": 4.769, "mean_bond_length_angstrom": 1.87, "formation_energy_ev_per_atom": -3.282, "bulk_modulus_gpa": 132.397, "shear_modulus_gpa": 58.747, "failures": [], "structure_from_the_learned_potential": {"cubic_cell_side_angstrom": 10.413, "positions_angstrom": {"Al": [[0.918, 7.008, 4.729], [3.036, 3.096, 2.231], [3.472, 0.273, 1.505], [1.173, 9.685, 5.984], [3.004, 5.199, 6.041], [0.427, 4.272, 6.325], [1.401, 5.562, 0.996], [6.357, 8.888, 8.693], [9.612, 1.392, 7.346], [7.224, 1.216, 8.74], [9.816, 0.404, 3.412], [2.622, 4.019, 8.809], [1.334, 1.975, 4.962], [5.627, 3.636, 7.903], [7.366, 0.503, 5.504], [6.133, 3.731, 2.931], [2.747, 8.185, 2.458], [6.138, 4.974, 5.205], [4.355, 5.237, 10.312], [1.268, 9.545, 10.152], [5.304, 9.733, 3.743], [8.714, 3.111, 4.47], [10.282, 3.307, 2.299], [3.558, 8.142, 5.608], [9.307, 1.459, 0.374], [1.862, 1.683, 9.941], [9.788, 3.742, 9.295], [8.974, 7.857, 9.306], [9.162, 8.714, 6.868], [6.551, 7.876, 5.885], [8.366, 5.318, 7.468], [8.555, 5.792, 4.027], [6.423, 10.166, 0.896], [5.477, 2.594, 0.458]], "Hf": [[9.75, 7.552, 1.777], [3.78, 0.753, 7.726], [4.376, 2.33, 4.989], [6.126, 7.308, 1.666], [8.06, 5.018, 0.8]], "O": [[2.511, 1.685, 1.229], [9.393, 3.302, 0.606], [6.841, 3.336, 4.565], [5.063, 2.264, 6.935], [2.462, 10.405, 9.133], [4.435, 4.348, 5.421], [2.354, 7.966, 4.249], [2.61, 2.671, 3.949], [9.077, 2.05, 8.907], [5.977, 8.71, 0.013], [4.393, 4.624, 8.654], [2.806, 1.498, 6.054], [10.277, 10.19, 7.149], [7.278, 6.431, 5.207], [1.434, 7.076, 1.913], [9.607, 9.318, 2.568], [0.383, 0.663, 10.227], [3.272, 2.279, 8.957], [7.839, 1.266, 7.005], [8.173, 4.775, 9.259], [6.235, 2.631, 9.253], [8.154, 9.252, 8.531], [8.538, 1.224, 4.422], [0.073, 8.286, 10.098], [0.261, 2.43, 6.428], [10.014, 4.657, 7.803], [10.071, 5.657, 0.753], [0.082, 2.917, 4.058], [2.129, 4.192, 7.152], [8.748, 4.24, 2.946], [9.847, 1.535, 2.088], [5.173, 8.405, 4.886], [5.979, 7.767, 7.488], [7.682, 0.687, 0.114], [7.802, 9.173, 5.744], [5.714, 0.106, 8.376], [7.923, 6.569, 2.476], [9.98, 6.747, 3.706], [5.73, 0.628, 4.844], [6.797, 3.376, 1.363], [1.507, 4.074, 1.952], [5.948, 5.792, 0.389], [3.577, 6.711, 6.469], [4.247, 7.398, 2.06], [8.153, 7.279, 0.298], [0.806, 0.296, 4.563], [9.093, 4.634, 5.505], [8.894, 7.07, 7.679], [5.852, 5.376, 3.37], [6.465, 9.368, 2.474], [0.252, 8.16, 5.907], [4.144, 3.737, 0.84], [2.59, 5.502, 10.102], [4.755, 2.639, 2.962], [6.731, 4.661, 6.971], [1.394, 5.404, 5.229], [2.864, 9.479, 6.534], [2.39, 9.344, 1.092], [3.737, 9.979, 3.073], [1.109, 3.269, 9.527], [5.052, 0.87, 0.851]]}}, "structure_relaxed_by_dft": {"cubic_cell_side_angstrom": 10.407, "positions_angstrom": {"Al": [[0.915, 7.013, 4.726], [3.037, 3.092, 2.224], [3.467, 0.268, 1.502], [1.174, 9.688, 5.986], [3.003, 5.199, 6.041], [0.428, 4.278, 6.325], [1.399, 5.562, 0.987], [6.35, 8.877, 8.695], [9.608, 1.402, 7.353], [7.223, 1.209, 8.741], [9.81, 0.405, 3.408], [2.624, 4.015, 8.809], [1.332, 1.976, 4.964], [5.628, 3.627, 7.894], [7.359, 0.51, 5.504], [6.133, 3.721, 2.926], [2.743, 8.178, 2.452], [6.128, 4.973, 5.199], [4.357, 5.24, 10.305], [1.263, 9.538, 10.139], [5.302, 9.73, 3.737], [8.712, 3.112, 4.471], [10.28, 3.309, 2.301], [3.559, 8.141, 5.597], [9.302, 1.464, 0.377], [1.859, 1.678, 9.929], [9.784, 3.753, 9.298], [8.967, 7.842, 9.303], [9.161, 8.717, 6.869], [6.553, 7.873, 5.88], [8.362, 5.313, 7.466], [8.548, 5.785, 4.022], [6.423, 10.146, 0.898], [5.475, 2.582, 0.451]], "Hf": [[9.74, 7.546, 1.774], [3.778, 0.751, 7.724], [4.362, 2.325, 4.983], [6.118, 7.288, 1.688], [8.044, 5.011, 0.801]], "O": [[2.513, 1.683, 1.222], [9.385, 3.304, 0.612], [6.847, 3.346, 4.56], [5.058, 2.255, 6.93], [2.45, 10.402, 9.116], [4.431, 4.344, 5.417], [2.35, 7.967, 4.241], [2.604, 2.658, 3.936], [9.07, 2.055, 8.912], [5.964, 8.696, 0.014], [4.398, 4.616, 8.649], [2.789, 1.507, 6.062], [10.27, 10.196, 7.145], [7.267, 6.429, 5.191], [1.429, 7.071, 1.909], [9.603, 9.315, 2.564], [0.377, 0.661, 10.225], [3.275, 2.279, 8.955], [7.835, 1.266, 7.007], [8.161, 4.775, 9.251], [6.234, 2.624, 9.245], [8.151, 9.245, 8.526], [8.531, 1.23, 4.417], [0.076, 8.273, 10.083], [0.249, 2.436, 6.424], [10.013, 4.665, 7.805], [10.065, 5.654, 0.736], [0.082, 2.922, 4.061], [2.13, 4.189, 7.15], [8.748, 4.237, 2.944], [9.847, 1.538, 2.087], [5.175, 8.405, 4.883], [5.986, 7.761, 7.481], [7.681, 0.683, 0.121], [7.8, 9.175, 5.74], [5.716, 0.104, 8.379], [7.921, 6.553, 2.47], [9.968, 6.749, 3.708], [5.73, 0.636, 4.831], [6.795, 3.358, 1.359], [1.51, 4.077, 1.952], [5.952, 5.785, 0.389], [3.577, 6.712, 6.462], [4.23, 7.372, 2.052], [8.142, 7.283, 0.304], [0.795, 0.296, 4.563], [9.088, 4.637, 5.509], [8.882, 7.068, 7.668], [5.847, 5.372, 3.356], [6.464, 9.349, 2.476], [0.251, 8.16, 5.909], [4.151, 3.735, 0.837], [2.592, 5.494, 10.094], [4.755, 2.636, 2.965], [6.733, 4.65, 6.962], [1.391, 5.411, 5.233], [2.868, 9.475, 6.523], [2.385, 9.336, 1.087], [3.735, 9.962, 3.067], [1.109, 3.268, 9.524], [5.052, 0.863, 0.855]]}}, "run_times": ["melt and quench on the learned potential PET-MAD-S 1.6, 3 runs (100 atoms): 2,833 to 3,027 s each on 4 vCPUs (Intel Xeon).", "r²SCAN+rVV10 relaxation in VASP, 6 runs (100 atoms): 230 to 399 s each on 16 vCPUs (AMD EPYC, Intel Xeon).", "r²SCAN response to a field in VASP, 4 runs (100 atoms): 511 to 1,479 s each on 16 vCPUs (AMD EPYC, Intel Xeon).", "r²SCAN+rVV10 force constants in VASP, 4 runs (100 atoms): 363 to 513 s each on 16 vCPUs (AMD EPYC, Intel Xeon).", "r²SCAN+rVV10 elastic constants in VASP, 6 runs (100 atoms): 562 to 718 s each on 16 vCPUs (AMD EPYC, Intel Xeon).", "HSE06 levels in VASP, 4 runs (100 atoms): 101 to 160 s each on 16 vCPUs (AMD EPYC, Intel Xeon).", "r²SCAN optical spectrum in VASP, 4 runs (100 atoms): 309 to 583 s each on 16 vCPUs (AMD EPYC, Intel Xeon).", "melt and quench on the learned potential PET-MAD-S 1.6 (with VASP's single points, to correct its pressure), 3 runs (100 atoms): 6,148 to 6,723 s each on 4 vCPUs (AMD EPYC)."]}